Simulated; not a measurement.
{"formula": "Ti4O", "space_group": "Pmmm", "property": "plasma frequency and Fermi velocity", "method": {"name": "r²SCAN", "program": "The DFT code and BoltzTraP2 26.3.1", "known_error": "In our tests on 28 metals, its plasma frequencies missed the measured ones by 13% in the median and were mostly too high, most of all in the magnets Fe and FeSn, at 1.7 and 2.6 times the measured."}, "notes": ["BoltzTraP2 interpolated the bands from 1122 irreducible k-points. The sums over the Fermi surface are at 300 K, without spin–orbit coupling. The plasma frequency is Drude's, unscreened. All electrons are taken to have one mean free path λ, which isn't calculated. Correlations that make electrons heavier are left out."], "values": {"plasma_frequency_eV": 2.96, "rms_fermi_velocity_1e5_m_per_s": 2.66, "resistivity_times_mean_free_path_1e-16_ohm_m2": 16.2, "lowest_plasma_frequency_eV": 1.99, "highest_plasma_frequency_eV": 3.76, "resistivity_times_mean_free_path_along_best_axis_1e-16_ohm_m2": 10.8, "resistivity_times_mean_free_path_along_worst_axis_1e-16_ohm_m2": 31.9}, "structure": {"cell": {"a": 4.453, "b": 5.782, "c": 8.222}, "sites": [["Ti", "1a", 0, 0, 0], ["Ti", "1d", 0.5, 0, 0.5], ["Ti", "1e", 0, 0.5, 0], ["Ti", "1h", 0.5, 0.5, 0.5], ["Ti", "4u", 0, 0.2522, 0.3269], ["Ti", "4v", 0.5, 0.2507, 0.175], ["O", "1b", 0.5, 0, 0], ["O", "1c", 0, 0, 0.5], ["O", "1f", 0.5, 0.5, 0]], "relaxed_in": "r²SCAN", "starting_structure": "a calculated one from the Open Quantum Materials Database"}, "ground_state": {"method": "r²SCAN", "program": "dft", "energy_above_hull_meV_per_atom": 16, "magnetic_order": "none"}, "notes_on_the_results": {"notes": ["The plasma frequency is 3.76 eV along a, 2.86 along c and 1.99 along b, with a root mean square of 2.96. On their own k-mesh, these sums have 0.67 states per eV and atom at the Fermi level.", "The resistivity times λ is 10.8 × 10⁻¹⁶ Ω m² along a, 16.2 along c and 31.9 along b, with a harmonic mean of 16.2.", "The remaining notes are on the crystal's structure and ground state.", "Another structure of this formula, one built by analogy with a form of Zr₄O, in space group R-3, lies 9 meV per atom below the crystal."]}, "run_times": {"this_property": ["r²SCAN single point with band energies, 7 runs (15 atoms, 210 k-points): from 14 s (bands at 72 k-points) to 43 s (bands at 1,122 k-points) on 16 vCPUs (AMD EPYC), summing to 3.0 min.", "BoltzTraP2, band interpolation and Boltzmann transport, 4 runs (15 atoms): from 3 s (10 bands, 180 irreducible k-points) to 14 s (10 bands, 1,122 irreducible k-points) on 4 vCPUs (AMD EPYC), summing to 27 s.", "Together these used 49 vCPU-minutes."]}}